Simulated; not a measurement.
{"formula": "CaAu4ZnIn2", "space_group": "R-3m", "property": "plasma frequency and Fermi velocity", "method": {"name": "r²SCAN", "program": "The DFT code and BoltzTraP2 26.3.1", "known_error": "In our tests on 28 metals, its plasma frequencies missed the measured ones by 13% in the median and were mostly too high, most of all in the magnets Fe and FeSn, at 1.7 and 2.6 times the measured."}, "notes": ["BoltzTraP2 interpolated the bands from 396 irreducible k-points. The sums over the Fermi surface are at 300 K, without spin–orbit coupling. The plasma frequency is Drude's, unscreened. All electrons are taken to have one mean free path λ, which isn't calculated. Correlations that make electrons heavier are left out."], "structure": {"cell": {"a": 4.62, "c": 26.588}, "sites": [["Ca", "3a", 0, 0, 0], ["Au", "6c", 0, 0, 0.1393], ["Au", "6c", 0, 0, 0.3959], ["Zn", "3b", 0, 0, 0.5], ["In", "6c", 0, 0, 0.2482]], "relaxed_in": "r²SCAN", "starting_structure": "a calculated one from the Alexandria database"}, "values": {"plasma_frequency_eV": 6.35, "rms_fermi_velocity_1e5_m_per_s": 10.3, "resistivity_times_mean_free_path_1e-16_ohm_m2": 12.8, "lowest_plasma_frequency_eV": 4.74, "highest_plasma_frequency_eV": 7.02, "resistivity_times_mean_free_path_along_best_axis_1e-16_ohm_m2": 10.7, "resistivity_times_mean_free_path_along_worst_axis_1e-16_ohm_m2": 20.9}, "ground_state": {"method": "r²SCAN", "program": "dft", "energy_above_hull_meV_per_atom": 74, "magnetic_order": "none"}, "notes_on_the_results": {"notes": ["The plasma frequency is 7.02 eV in the ab plane and 4.74 along c, with a root mean square of 6.35. On their own k-mesh, these sums have 0.30 states per eV and atom at the Fermi level.", "The resistivity times λ is 10.7 × 10⁻¹⁶ Ω m² in the ab plane and 20.9 along c, with a harmonic mean of 12.8."]}, "run_times": {"this_property": ["r²SCAN single point with band energies (8 atoms, 338 k-points, bands at 58 k-points): 21 s on 4 vCPUs (AMD EPYC).", "r²SCAN single point with band energies, 4 runs (8 atoms, 338 k-points): from 10 s (bands at 144 k-points) to 20 s (bands at 320 k-points) on 16 vCPUs (AMD EPYC), summing to 63 s.", "BoltzTraP2, band interpolation and Boltzmann transport, 3 runs (8 atoms, 6 bands): from 10 s (58 irreducible k-points) to 13 s (144 irreducible k-points) on 4 vCPUs (AMD EPYC), summing to 35 s.", "Together these used 21 vCPU-minutes."]}}